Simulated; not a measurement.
{"formula": "Mn7Fe3", "space_group": "P2_1", "property": "magnetic ground state among collinear orders", "method": {"name": "r²SCAN", "program": "dft", "known_error": "On metals of V to Ni other than oxides and halides in our tests, it told rightly whether a magnet has a net moment or is an antiferromagnet in 82 of 96, made strong magnets' net moments 14% too large on average, and gave moments to 13 of 22 that have no magnetic order. Its competing phases and elements may have used any of our builds. Put on one zero, their energies agreed within 0.13 meV per atom in nine of ten, but about one magnetic run in fifty ended in another state."}, "notes": ["The moments are spins alone, and a site's is that within a sphere whose radius is about 0.4 of its atom's shortest bond.", "A label such as Mn1 counts that element's sites, in the structure's order.", "Moments that are too large can reverse the polarisation's sign, as they do in iron.", "r²SCAN puts the magnetic metals Cr, Fe and Co too low in energy beside many of their compounds, so one that has been made can seem unstable, most of all where that element is among its competing phases.", "In our tests r²SCAN made most magnetic metals' net moments too large, a few by over half. A weak moment can be several times too large, and even a large one may not be real.", "r²SCAN's large moments on Mn made several metals' volumes over 5% too large in our tests."], "caution": "Some of these results are doubtful; see the notes after them.", "values": {"magnetic_order": "ferrimagnetic", "kind_of_order_is_decided_in_this_method": false, "net_moment_μB_per_formula_unit": 10.54, "magnetisation_T": 0.91, "site_moments_μB": {"Mn1": -3.82, "Mn2": 3.59, "Mn3": -3.1, "Mn4": 3.66, "Mn5": 3.56, "Mn6": 3.53, "Mn7": -3.75, "Fe1": 2.3, "Fe2": 2.56, "Fe3": 2.34}, "spin_polarisation_at_fermi_level_percent": -17, "list_of_orders": [{"order": "the ground state's order (spins opposed in none of the Fe1–Fe2 pairs at 2.38 Å, all of the Fe1–Mn3 pairs at 2.40 Å, none of the Fe2–Fe3 pairs at 2.41 Å, all of the Fe1–Mn3 pairs at 2.42 Å, all of the Fe2–Mn7 pairs at 2.64 Å and none of the Fe2–Mn5 pairs at 2.65 Å)", "energy_meV_per_magnetic_atom": -41}, {"order": "spins opposed in none of the Fe1–Fe2 pairs at 2.38 Å, all of the Fe1–Mn3 pairs at 2.40 Å, none of the Fe2–Fe3 pairs at 2.41 Å, none of the Fe1–Mn3 pairs at 2.42 Å, none of the Fe2–Mn7 pairs at 2.64 Å and none of the Fe2–Mn5 pairs at 2.65 Å", "energy_meV_per_magnetic_atom": -35}, {"order": "spins opposed in none of the Fe1–Fe2 pairs at 2.38 Å, all of the Fe1–Mn3 pairs at 2.40 Å, none of the Fe2–Fe3 pairs at 2.41 Å, all of the Fe1–Mn3 pairs at 2.42 Å, all of the Fe2–Mn7 pairs at 2.64 Å and all of the Fe2–Mn5 pairs at 2.65 Å", "energy_meV_per_magnetic_atom": -30}, {"order": "spins opposed in all of the Fe1–Fe2 pairs at 2.38 Å, none of the Fe1–Mn3 pairs at 2.40 Å, none of the Fe2–Fe3 pairs at 2.41 Å, all of the Fe1–Mn3 pairs at 2.42 Å, none of the Fe2–Mn7 pairs at 2.64 Å and none of the Fe2–Mn5 pairs at 2.65 Å", "energy_meV_per_magnetic_atom": -24}, {"order": "spins opposed in none of the Fe1–Fe2 pairs at 2.38 Å, all of the Fe1–Mn3 pairs at 2.40 Å, none of the Fe2–Fe3 pairs at 2.41 Å, all of the Fe1–Mn3 pairs at 2.42 Å, none of the Fe2–Mn7 pairs at 2.64 Å and none of the Fe2–Mn5 pairs at 2.65 Å", "energy_meV_per_magnetic_atom": 0}, {"order": "Fe opposed to Mn (spins opposed in none of the Fe1–Fe2 pairs at 2.38 Å, all of the Fe1–Mn3 pairs at 2.40 Å, none of the Fe2–Fe3 pairs at 2.41 Å, all of the Fe1–Mn3 pairs at 2.42 Å, all of the Fe2–Mn7 pairs at 2.64 Å and all of the Fe2–Mn5 pairs at 2.65 Å)", "energy_meV_per_magnetic_atom": 127}]}, "structure": {"cell": {"a": 6.507, "b": 6.4, "c": 6.471, "beta": 90.65}, "sites": [["Mn", "2a", 0.0509, 0, 0.0388], ["Mn", "2a", 0.1386, 0.3269, 0.2901], ["Mn", "2a", 0.1781, 0.9374, 0.4391], ["Mn", "2a", 0.203, 0.5748, 0.6286], ["Mn", "2a", 0.2936, 0.6761, 0.117], ["Mn", "2a", 0.3872, 0.9227, 0.7928], ["Mn", "2a", 0.4507, 0.2496, 0.5529], ["Fe", "2a", 0.0622, 0.1892, 0.6824], ["Fe", "2a", 0.3207, 0.312, 0.9333], ["Fe", "2a", 0.4343, 0.0612, 0.1834]], "relaxed_in": "r²SCAN", "starting_structure": "a calculated one from the Alexandria database"}, "ground_state": {"method": "r²SCAN", "program": "dft", "energy_above_hull_meV_per_atom": 94}, "notes_on_the_results": {"notes": ["By their coarse meshes of k-points, the list's energies can be several meV off.", "The polarisation is averaged over about 0.1 eV, and is negative since it favours the minority spin.", "The magnetic order is undecided, since the lowest states are too close to rank with confidence. One of them has opposed spins and no net moment, and the values are for another. Spins are opposed in all of the Fe1–Mn3 pairs at 2.36 Å and in all at 2.38 Å.", "This is the lowest state found from 64 collinear starts. The list's distances and energies, per Mn or Fe atom, are from rougher runs with fewer k-points, on the structure relaxed from parallel spins. With the two compared states relaxed and with the full k-points, this state lies 51 meV per Mn or Fe atom below the state that parallel spins led to. Some spins of a parallel start turned over by themselves, so there is no relaxed parallel state to compare with. The list leaves out further states, from −25 up."]}}